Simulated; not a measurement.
{"formula": "Ba2SrCrN4", "space_group": "Pmmn", "property": "Bader charges", "method": {"name": "r²SCAN, with Bader's analysis of the density", "program": "our DFT code", "known_error": "In our tests on over 100 crystals, our DFT code's and VASP's mean charges of an element differed by 0.01 e in the median, and by about 0.3 e at most, in perchlorates, where our DFT code's match a calculation with all the electrons."}, "notes": ["A Bader charge is not an oxidation state: in a salt it's usually smaller, and in an alloy it also counts how the atoms share the space.", "Our own script averages the atoms' charges, and gives any maximum of the density on a bond between two like atoms of a non-metal or metalloid to those atoms.", "The remaining notes are on the crystal's structure and ground state.", "The gap in r²SCAN is typically 20 to 30% too narrow, by our tests."], "values": {"mean_charges_e": {"Ba": 1.39, "Sr": 1.47, "Cr": 1.77, "N": -1.51}, "mean_basin_volumes_Å3": {"Ba": 25.0, "Sr": 19.2, "Cr": 8.0, "N": 17.4}}, "structure": {"origin_choice": 2, "cell": {"a": 5.898, "b": 8.102, "c": 6.144}, "sites": [["Ba", "4e", 0.25, 0.0074, 0.2151], ["Sr", "2a", 0.25, 0.25, 0.7191], ["Cr", "2b", 0.25, 0.75, 0.8018], ["N", "4e", 0.25, 0.5684, 0.653], ["N", "4f", 0.5152, 0.25, 0.0228]], "relaxed_in": "r²SCAN", "starting_structure": "a calculated one from the Alexandria database"}, "ground_state": {"method": "r²SCAN", "program": "our DFT code", "energy_above_hull_meV_per_atom": 91, "magnetic_order": "none"}, "run_times": {"this_property": ["Our DFT code, r²SCAN single point with Bader charges (16 atoms, 144 k-points): 29 s on 4 vCPUs (AMD EPYC)."]}}